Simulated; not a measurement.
{"formula": "LaAuGe3", "space_group": "Cmcm", "property": "Mössbauer parameters", "of": {"nucleus": "197Au"}, "method": {"name": "r²SCAN", "program": "dft", "known_error": "Those of linear gold(I) were 11 to 38% too small, and those of square-planar gold(III) up to 1.9 mm/s off, most of all where the measured one is near zero."}, "notes": ["Spin–orbit coupling is left out, which can move the gradients at and beside Au. In our tests it moved some heavy elements' by next to nothing, and Bi's in Bi₂Se₃ by over half.", "The line was fitted to shifts from −1.47 to +2.45 mm/s, so one outside that range may be further off."], "values": {"sites": {"Au": {"isomer_shift_mm_per_s": null, "quadrupole_splitting_mm_per_s": -0.75, "Vzz_1e21_V_per_m2": -7.08, "asymmetry": 0.03, "Vzz_axis": "along b (towards a neighbouring Ge)"}}}, "structure": {"cell": {"a": 6.693, "b": 9.594, "c": 6.661}, "sites": [["La", "4c", 0, 0.2471, 0.25], ["Au", "4c", 0, 0.6293, 0.25], ["Ge", "4c", 0, 0.8909, 0.25], ["Ge", "8e", 0.2587, 0, 0]], "relaxed_in": "r²SCAN", "starting_structure": "a calculated one from the Alexandria database"}, "ground_state": {"method": "r²SCAN", "program": "dft", "energy_above_hull_meV_per_atom": 119, "magnetic_order": "none"}, "notes_on_the_results": {"notes": ["The parameters are for atoms at rest. Velocities are for the γ ray of 77.3 keV. The splitting has the sign of eQVzz, for the ground level's tabulated quadrupole moment Q of +547 mb (Stone, IAEA, INDC(NDS)-0833, 2021).", "At Au the isomer shift comes out as +3.06 mm/s.", "By Löwdin's projections in the DFT code, Au's d orbitals hold 9.53 electrons, and dxy + dx²−y² − (dxz + dyz)/2 − dz² is +0.01, with z along the axis of Vzz. These counts move charge from anions to cations, so they compare only between sites with like neighbours, and to about 0.03 electron. A positive imbalance makes Vzz more positive, but uneven p orbitals, which aren't counted, often outweigh it.", "The isomer shift is against a source in Pt, from the density at the nucleus by a straight line that is fitted to the measured shifts of 12 sites. It misses those by nearly a fifth of their range, so the shift isn't given as a value.", "The remaining notes are on the crystal's structure and ground state.", "The crystal's relaxation began in space group P2_1/m with 10 atoms in the primitive cell, and ended within 0.03 Å of the higher symmetry of space group Cmcm."]}, "run_times": {"this_property": ["r²SCAN single point with electric field gradients (10 atoms, 1,920 k-points): 48 s on 16 vCPUs (AMD EPYC).", "r²SCAN single point with electric field gradients on a coarser k-mesh as a check (10 atoms, 880 k-points): 3.6 min on 4 vCPUs (Intel Xeon).", "r²SCAN single point (10 atoms, 420 k-points): 26 s on 16 vCPUs (Intel Xeon).", "Together these used 34 vCPU-minutes."]}}